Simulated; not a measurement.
{"formula": "CaAu2Ge2", "space_group": "I4/mmm", "property": "electric field gradients and quadrupole couplings", "method": {"name": "r²SCAN", "program": "dft", "known_error": "These runs use's own PAW data, which differ from the ground state's."}, "notes": ["The gradients are for atoms at rest. Vzz is the tensor's principal value of largest size. A coupling is the size of eQVzz/h, for the isotope's tabulated quadrupole moment Q (Stone, IAEA, INDC(NDS)-0833, 2021).", "Spin–orbit coupling is left out, which can move the gradients at and beside Au. In our tests it moved some heavy elements' by next to nothing, and Bi's in Bi₂Se₃ by over half."], "caution": "Some of these results are doubtful; see the notes after them.", "values": {"sites": {"Ca": {"Vzz_1e21_V_per_m2": -0.16, "asymmetry": 0.0, "isotope": "43Ca", "quadrupole_coupling_size_MHz": 0.159, "highest_NQR_line_MHz": 0.034}, "Au": {"Vzz_1e21_V_per_m2": -3.64, "asymmetry": 0.0, "Vzz_axis": "along c", "isotope": "197Au", "quadrupole_coupling_size_MHz": 48.1, "highest_NQR_line_MHz": 24.1}, "Ge": {"Vzz_1e21_V_per_m2": 1.85, "asymmetry": 0.0, "isotope": "73Ge", "quadrupole_coupling_size_MHz": 8.75, "highest_NQR_line_MHz": 1.46}}}, "structure": {"cell": {"a": 4.451, "c": 10.326}, "sites": [["Ca", "2a", 0, 0, 0], ["Au", "4d", 0, 0.5, 0.25], ["Ge", "4e", 0, 0, 0.3822]], "relaxed_in": "r²SCAN", "starting_structure": "a calculated one from the Alexandria database"}, "ground_state": {"method": "r²SCAN", "program": "dft", "energy_above_hull_meV_per_atom": 39, "magnetic_order": "none"}, "notes_on_the_results": {"notes": ["By Löwdin's projections in the DFT code, Au's d orbitals hold 9.63 electrons, and dxy + dx²−y² − (dxz + dyz)/2 − dz² is +0.02, with z along the axis of Vzz. These counts move charge from anions to cations, so they compare only between sites with like neighbours, and to about 0.03 electron. A positive imbalance makes Vzz more positive, but uneven p orbitals, which aren't counted, often outweigh it.", "The gradient at Au is less sure than the known error says. Those of linear gold(I) were 11 to 38% too small, and those of square-planar gold(III) up to 1.9 mm/s off, most of all where the measured one is near zero.", "At Ca and Ge, a coarser mesh of k-points may change the gradient by up to a quarter, or by 0.04 × 10²¹ V/m² where it is small.", "The remaining notes are on the crystal's structure and ground state.", "The crystal's relaxation began in space group C2/m with 5 atoms in the primitive cell, and ended within 0.03 Å of the higher symmetry of space group I4/mmm."]}, "run_times": {"this_property": ["r²SCAN single point with electric field gradients (5 atoms, 3,888 k-points): 2.5 min on 4 vCPUs (Intel Xeon).", "r²SCAN single point with electric field gradients on a coarser k-mesh as a check (5 atoms, 1,800 k-points): 77 s on 4 vCPUs (Intel Xeon).", "r²SCAN single point (5 atoms, 864 k-points): 37 s on 4 vCPUs (Intel Xeon).", "Together these used 17 vCPU-minutes."]}}